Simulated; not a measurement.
{"molecule": "c-C4H8", "what": "The cross section and rate for the ionisation of cyclobutane by electrons, with its polarisability, in the gas", "formula": "C4H8", "smiles": "C1CCC1", "about": "Each species is calculated as one molecule in vacuum, in its lowest form found. Molecules are chosen to fill series, and some have never been made.", "series": ["The ions of fluorocyclobutanes, in the gas", "The ions of alkanes, in the gas"], "method": {"structure": "The lowest form found of the neutral, a singlet, from starts that the learned potential OrbMol-v2 proposed. It was relaxed in ωB97X-D3(BJ), in PySCF.", "cross_section": "The binary-encounter-Bethe (BEB) model of Kim and Rudd (Phys. Rev. A 50, 3954), a formula with no fitted constant, on the binding and kinetic energies of Hartree–Fock orbitals from PySCF 2.15.1. Those are in def2-TZVP. The level with the largest share (100%) of the orbital that ωB97X-D3(BJ)'s ion lacks is moved to ωB97M-V's vertical ionisation energy, as is any that lies above that, and the others keep Hartree–Fock's energies, which are often too deep. The rates depend strongly on those levels, so they're rougher than the peak. It's the total over all the ions that a collision gives, but leaves out excitation followed by autoionisation. Orbitals of like energies are listed together.", "on_G₀W₀'s_levels": "The same sum, on ωB97X-D3(BJ)'s orbitals in that basis, with their binding energies from PySCF's G₀W₀ (density-fitted, by analytic continuation), and with no level moved. Each estimates a band of the photoelectron spectrum, without spin–orbit coupling, though beyond about 20 eV a real band often breaks up into satellites. Levels that DFT puts deeper than 40 eV only keep DFT's energies, and are marked so. A level's make-up is Löwdin's, in the free atoms' orbitals.", "dipole_and_polarisability": "ωB97M-V without its VV10 term, in PySCF, with all electrons in x2c-TZVPPall and diffuse functions. The polarisability is the electronic part alone, from the dipole in small static fields."}, "checks_against_measurements": ["On 13 measured peak cross sections of main-group molecules (etchants, CO2 and halides of Si, Ga, Ge and Sn), BEB on Hartree–Fock's levels is off by a mean of 1.54 Å² (20.6%), and it misses the limits that were set beforehand (20% in values, 50% in their differences, and 85% of those with the right sign). Its mean signed error is -9.8%, and its largest is 3.71 Å². Its differences between related molecules are 38% off, and 10 of the 11 that are clearly not zero have the right sign. On those 13, BEB on G₀W₀'s levels is off by 22.7%, and misses the limits too. On 7 more (alcohols, oxides of nitrogen and C2H2), which are too few to judge, the two are off by 12.5% and 20.6%, or 16.1% and 19.5% with a rough value for SiMe4.", "The rates, and the cross sections away from the peak, aren't checked.", "On 240 measured photoelectron bands up to 20 eV, of 50 small closed-shell molecules with no metal (matched in order), G₀W₀ is off by a mean of 0.24 eV (1.6%) and at most 1.0 eV, which passes the limit of 3% that was set beforehand. On 58 measured first bands of closed shells, many with heavy atoms, G₀W₀ is off by a mean of 0.15 eV (1.3%) and at most 0.5 eV, which passes the limit of 3% that was set beforehand. Radicals' aren't checked.", "On 16 measured polarisabilities (of hydrides, halides, three metallocenes and OsO4), ωB97M-V is off by a mean of 0.31 Å³ (3.6%), which passes the limit of 6% that was set beforehand, as do its trends. Its mean signed error is -2.2%, and its largest is 0.93 Å³. Its differences between related molecules are 11% off, and 23 of the 23 that are clearly not zero have the right sign."], "vertical_ionisation_energy_eV": {"ωB97M-V": 10.86, "PBE0-D3(BJ)": 10.74, "r²SCAN-D4": 10.59, "B2GP-PLYP-D3(BJ)": 10.89, "CCSD(T)": 11.07}, "Hartree–Fock_orbitals_[binding_eV,kinetic_eV,electrons]": [[11.8, 36.4, 4, "moved to the ionisation energy"], [12.3, 29.6, 2], [13.2, 32.4, 2], [14.6, 27.1, 4], [17.4, 27.2, 2], [17.6, 23.7, 2], [20.3, 32.9, 2], [24.2, 35.8, 4], [30.5, 34.6, 2], [305.2, 435.9, 8]], "BEB_cross_section_Å²": {"12 eV": 0.229, "15 eV": 1.25, "20 eV": 3.49, "30 eV": 6.96, "50 eV": 9.89, "70 eV": 10.5, "100 eV": 10.2, "200 eV": 8.09, "500 eV": 4.72, "1000 eV": 2.85}, "its_peak": {"eV": 74, "Å²": 10.5}, "BEB_rate_coefficient_for_Maxwellian_electrons_m³_per_s": {"kT = 2 eV": {"value": 1.8e-16, "with_the_methods'_highest_and_lowest_ionisation_energies": [1.6e-16, 2e-16]}, "kT = 3 eV": {"value": 1.7e-15, "with_the_methods'_highest_and_lowest_ionisation_energies": [1.6e-15, 1.8e-15]}, "kT = 5 eV": {"value": 1.2e-14, "with_the_methods'_highest_and_lowest_ionisation_energies": [1.2e-14, 1.3e-14]}, "kT = 10 eV": {"value": 6.9e-14, "with_the_methods'_highest_and_lowest_ionisation_energies": [6.7e-14, 7.1e-14]}}, "on_G₀W₀'s_levels": {"G₀W₀_levels_[binding_eV,kinetic_eV,electrons,make-up]": [[11.2, 37.2, 4, "79% C 2p"], [11.8, 30.2, 2, "52% H 1s, 47% C 2p"], [12.5, 33.0, 2, "96% C 2p"], [13.8, 27.7, 4, "59% C 2p, 38% H 1s"], [16.3, 27.6, 2, "62% C 2p, 31% H 1s"], [16.5, 24.6, 2, "65% C 2p, 27% H 1s"], [18.6, 33.4, 2, "37% H 1s, 33% C 2p"], [21.5, 36.6, 4, "48% C 2s, 27% H 1s"], [26.3, 35.5, 2, "62% C 2s"], [279.3, 435.5, 8, "99% C 1s", "DFT's"]], "BEB_cross_section_Å²": {"12 eV": 0.166, "15 eV": 1.36, "20 eV": 3.84, "30 eV": 7.64, "50 eV": 10.7, "70 eV": 11.3, "100 eV": 10.9, "200 eV": 8.6, "500 eV": 5.0, "1000 eV": 3.02}, "its_peak": {"eV": 73, "Å²": 11.3}, "BEB_rate_coefficient_for_Maxwellian_electrons_m³_per_s": {"kT = 2 eV": 1.8e-16, "kT = 3 eV": 1.8e-15, "kT = 5 eV": 1.3e-14, "kT = 10 eV": 7.5e-14}, "agreement": "Its first level, at 11.21 eV, is 3% above ωB97M-V's vertical ionisation energy. Its peak is 7% above that on Hartree–Fock's levels, and its rate at kT = 3 eV is 6% above theirs."}, "in_ωB97M-V": {"dipole_moment_D": 0.0, "mean_polarisability_Å³": 7.18}, "atoms_in_ωB97X-D3(BJ)_Å": "C 0.000 0.000 0.000; C 0.842 0.897 0.938; C 2.077 0.035 0.582; C 1.111 -1.072 0.099; H -1.005 -0.275 0.325; H -0.059 0.421 -1.007; H 0.551 0.765 1.983; H 0.886 1.965 0.718; H 2.775 -0.211 1.385; H 2.637 0.467 -0.250; H 1.375 -1.618 -0.809; H 0.900 -1.792 0.893", "run_times": ["ωB97X-D3(BJ) relaxations of a neutral species, with its vibrations, and its single points in four functionals and with spin–orbit coupling, and its ions at that structure, its Hartree–Fock orbitals and its dipole in small fields, in PySCF (12 atoms): 399 s on 4 vCPUs (AMD EPYC).", "ωB97X-D3(BJ) single points of a neutral and its cation, with the neutral's Hartree–Fock orbitals and G0W0 levels, in PySCF (12 atoms): 30 s on 4 vCPUs (AMD EPYC)."]}